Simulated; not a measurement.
{"formula": "KMnZrSe3", "space_group": "Cmcm", "property": "band gap", "method": {"name": "HSE06, without phonons or spin–orbit coupling", "program": "dft", "known_error": "In our tests HSE06 and r²SCAN disagreed on which magnets are half-metals, as on Co₂MnSi and Co₂FeSi, and we have no test of one spin's gap against measurement."}, "notes": ["HSE06 exaggerates a metal's splitting of the spins, and can make a half-metal of one that really has no such gap, or no moments.", "The calculation keeps the crystal's symmetry, so it could miss a gap that needs orbitals or charges to order, or atoms to pair.", "The remaining notes are on the crystal's structure and ground state.", "Without a U, r²SCAN+rVV10 can turn an insulating sulfide or selenide with moments into a metal, as r²SCAN did GaV₄S₈ in our tests, though most such metals had no gap in HSE06 either.", "r²SCAN+rVV10 can give a metal moments that are too large, or that the real one lacks, and can choose the wrong order."], "caution": "The crystal's structure or ground state is in some doubt; see the notes after the results.", "structure": {"cell": {"a": 3.943, "b": 14.589, "c": 10.309}, "sites": [["K", "4c", 0, 0.2553, 0.25], ["Mn", "4c", 0, 0.5382, 0.25], ["Zr", "4a", 0, 0, 0], ["Se", "4c", 0, 0.9333, 0.25], ["Se", "8f", 0, 0.3723, 0.549]], "relaxed_in": "r²SCAN+rVV10", "starting_structure": "a calculated one from the Alexandria database"}, "values": {"band_gap_eV": 0.0, "gap_of_one_spin_eV": 1.6}, "ground_state": {"method": "r²SCAN+rVV10", "program": "dft", "energy_above_hull_meV_per_atom": 18, "band_gap_eV": 0.0, "magnetic_order": "ferrimagnetic", "kind_of_order_is_decided_in_this_method": false}, "notes_on_the_results": {"notes": ["The valence and conduction bands overlap, by at least 0.63 eV.", "It is a half-metal in HSE06: the majority spin has a gap of 1.60 eV, with the Fermi level about 1.2 eV above the gap's lower edge.", "In r²SCAN+rVV10 it is a half-metal too.", "The remaining notes are on the crystal's structure and ground state.", "The magnetic order is undecided, since the lowest states are too close to rank with confidence."]}, "run_times": {"this_property": ["HSE06 single point with band energies (12 atoms, 81 k-points, bands at 12 k-points, spin-polarised): 2.5 min on 16 vCPUs (Intel Xeon).", "HSE06 single point with band energies (12 atoms, 81 k-points, bands at 12 k-points, spin-polarised): 91 s on 32 vCPUs (Intel Xeon).", "PBEsol+U single point, 2 runs (12 atoms, 10 k-points, spin-polarised): 11 to 12 s each on 4 vCPUs (Intel Xeon).", "PBEsol+U search for the lowest filling of the orbitals (12 atoms, 10 k-points, spin-polarised, light settings): 13 s on 4 vCPUs (Intel Xeon).", "Together these used 91 vCPU-minutes."]}}